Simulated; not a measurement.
{"property": "migration barrier of a dopant or an impurity", "host": "HfO2", "host_structure": "polar orthorhombic", "guest": "Br", "defect": "interstitial Br", "charge": -1, "unpaired_electrons": 0, "choice_of_charge": "A rough first look in r²SCAN tried the charges +1 and −1. This one was taken as the lowest of those over part of the gap. It needn't be the stable one at a given Fermi level.", "definition": "The highest point of the lowest path that was found on which the guest can travel without end in at least one direction, counted from the defect's lowest form (a form is a relaxed local minimum), at a fixed charge and spin. As for diffusion in equilibrium, the path needn't pass through that form, though a guest that starts there has to get out of it first. The guest may take a host atom's site while that atom stays beside it (within 3.3 Å for the lowest form, unless the path has a lower one, and about 4.7 Å on the way, or 0.3 Å more in the larger cell). It leaves out the energy to form the defect, and any trapping at others.", "method": "Plane-wave PAW DFT in our DFT code, on the host's r²SCAN lattice, with the supercell fixed and all atoms free. Forms were relaxed from many starts and joined by climbing-image elastic bands, in r²SCAN at 420 eV, in 96 sites with one mean-value k-point. The search then went on from its low forms and hops in 288 sites with the Γ point. In all it took 203 relaxations and 173 bands in r²SCAN. r²SCAN's barrier is from single points on the deciding structures, at 520 eV with one mean-value k-point. HSE06's adds to each of those the change from r²SCAN to HSE06 in the 96-site cell, where both relaxed the forms and the bands. HSE06 had no search of its own. The barrier has no spin polarisation. Single points at 420 eV, with the searches' k-points, then tested the lowest form and the highest saddle against r²SCAN's triplet and, if that lay under 2.5 eV above, against a start with opposite spins. Warnings about magnetism can come from those. A charged cell has a uniform background, and no correction, which would nearly cancel in a barrier. There is no zero-point, thermal, spin–orbit or added dispersion term.", "known_errors": "Against measured barriers of interstitials, r²SCAN missed 13 in covalent semiconductors, mostly silicon, by 0.11 eV on average (at worst 0.75 too low); 5 of H, Li and He in TiO₂, SnO₂ and In₂O₃ by 0.42 eV on average (at worst 1.15 too low); and 10 loosely measured ones, most in nitrides, by 0.43 eV on average (at worst 1.15 too low). HSE06 did about as well. None was of a halogen or in HfO₂, ZrO₂ or Al₂O₃, and a measured barrier can include trapping or be along a harder direction. The search can miss a lower form or path. A second one, with other random starts and twice the effort, moved 3 of 97 barriers by over 0.1 eV. VASP, on the same structures, came within 0.02 eV of 18 r²SCAN barriers of closed-shell defects in hosts with a gap, on average, and 0.11 at worst.", "doubts": ["Some of these results are doubtful; see the notes after them."], "migration_barrier_eV": {"r2SCAN": 1.09, "HSE06": 1.06}, "r2SCAN_barrier_is_for_travel": "along [0 0 1]", "directions": {"about": "These are r²SCAN's as relaxed, and those by extent count from form A. Directions and planes are in the conventional cell, and stand for their equivalents, which together may span more dimensions than one path does. All but the lowest had a lighter search, and so are upper bounds.", "r2SCAN_barriers_by_extent_of_travel_eV": {"along [0 0 1]": 1.09, "within the (0 1 0) plane": 1.33, "in all three dimensions": 3.08}, "if_it_never_rests_on_a_host_site": {"r2SCAN_barrier_eV": 0.91, "from_a_form_whose_r2SCAN_energy_is_eV": 0.41, "which_is": "Br 0.7 Å from a site of O, with a displaced O atom 2.5 Å from it. Nearest to the guest are 2 Hf at 2.45 to 2.48 Å, 9 O at 2.54 to 2.99 Å and 2 Hf at 2.68 to 2.81 Å."}}, "path": {"about": "Structures and energies here are r²SCAN's as relaxed, before the final single points, and energies count from form A. A letter stands for all of a form's copies by symmetry, and a hop may be taken either way. Up to five of the lowest forms are listed, with those on the path. Other atoms than those named may lie well off their sites.", "forms": {"A": {"r2SCAN_energy_eV": 0.0, "is": "Br 0.5 Å from a site of O, with a displaced O atom 2.9 Å from it. Nearest to the guest are 3 Hf at 2.46 to 2.60 Å, 10 O at 2.66 to 3.05 Å and 1 Hf at 3.06 Å."}, "B": {"r2SCAN_energy_eV": 0.13, "is": "Br 0.3 Å from a site of O, with a displaced O atom 3.0 Å from it. Nearest to the guest are 3 Hf at 2.45 to 2.62 Å and 7 O at 2.60 to 2.97 Å."}, "C": {"r2SCAN_energy_eV": 0.4, "is": "Br 0.6 Å from a site of O, with a displaced O atom 2.5 Å from it. Nearest to the guest are 3 Hf at 2.50 to 2.63 Å, 9 O at 2.55 to 3.11 Å and 2 Hf at 2.92 to 3.11 Å."}, "D": {"r2SCAN_energy_eV": 0.41, "is": "Br 0.7 Å from a site of O, with a displaced O atom 2.5 Å from it. Nearest to the guest are 2 Hf at 2.45 to 2.48 Å, 9 O at 2.54 to 2.99 Å and 2 Hf at 2.68 to 2.81 Å."}, "E": {"r2SCAN_energy_eV": 0.46, "is": "Br between the sites. Nearest to the guest are 3 Hf at 2.46 to 2.60 Å, 7 O at 2.53 to 2.79 Å, 1 O at 3.00 Å and 2 Hf at 3.05 to 3.08 Å."}, "F": {"r2SCAN_energy_eV": 0.61, "is": "Br 0.8 Å from a site of O, with a displaced O atom 2.7 Å from it. Nearest to the guest are 4 Hf at 2.44 to 2.70 Å and 7 O at 2.61 to 2.96 Å."}, "G": {"r2SCAN_energy_eV": 0.92, "is": "Br on a site of O, with a displaced O atom 4.0 Å from it. Nearest to the guest are 3 Hf at 2.44 to 2.52 Å and 8 O at 2.60 to 2.97 Å."}}, "hops": [{"hop": 1, "between": ["G", "A"], "largest_moves": "O by 1.4 Å and O by 1.2 Å", "r2SCAN_energies_along_it_eV": [0.92, 1.01, 0.67, 0.14, 0.0]}, {"hop": 2, "between": ["F", "G"], "largest_moves": "O by 1.1 Å and Br by 0.8 Å", "r2SCAN_energies_along_it_eV": [0.61, 0.86, 1.09, 1.01, 0.92], "is_the_highest": true}, {"hop": 3, "between": ["E", "F"], "largest_moves": "O by 1.2 Å and Br by 0.9 Å", "r2SCAN_energies_along_it_eV": [0.46, 0.59, 0.87, 0.72, 0.61]}, {"hop": 4, "between": ["E", "D"], "largest_moves": "O by 1.8 Å and Br by 1.3 Å", "r2SCAN_energies_along_it_eV": [0.46, 0.52, 0.62, 0.75, 0.96, 0.76, 0.5, 0.41]}, {"hop": 5, "between": ["D", "A"], "largest_moves": "O by 2.0 Å", "r2SCAN_energies_along_it_eV": [0.41, 0.45, 0.57, 0.76, 0.43, 0.11, 0.0]}], "a_sequence_of_hops_that_repeats": [1, 2, 3, 4, 5], "at_the_highest_saddle": "Nearest to the guest are 3 Hf at 2.44 to 2.55 Å, 9 O at 2.63 to 3.04 Å and 1 Hf at 2.84 Å."}, "r2SCAN_as_relaxed_by_sites_in_the_supercell_eV": {"96": 1.07, "288": 1.09, "96, for the larger cell's form and saddle": 1.07}, "structures": {"about": "The cells are the host's r²SCAN ones. The atoms are those within 4.5 Å of the guest, in Å from it, as r²SCAN relaxed them. The saddle needn't lie beside the lowest form.", "space_group": "Pca2_1 (29)", "conventional_cell_ang": [[5.246, 0.0, 0.0], [0.0, 5.03, 0.0], [0.0, 0.0, 5.059]], "supercell_ang": [[10.493, 0.0, 10.118], [10.493, 0.0, -10.118], [0.0, 15.091, -10.118]], "lowest_form": ["Br 0.00 0.00 0.00", "Hf 0.71 2.29 0.57", "Hf -2.31 -1.03 0.43", "Hf 0.43 -0.95 -2.38", "O -1.18 -2.22 -0.88", "O 2.45 -0.01 -1.27", "O 1.34 -2.26 -1.10", "O -1.66 0.01 2.32", "O 2.51 1.29 0.82", "O 1.76 -1.83 1.56", "O -0.92 -2.32 1.64", "O 0.88 1.02 2.68", "O -2.89 0.74 -0.37", "O -0.97 2.75 -0.89", "Hf 0.16 -0.86 2.93", "O -1.44 0.07 -2.86", "Hf 3.20 -0.66 0.47", "Hf 0.48 -3.29 0.39", "O 1.12 0.80 -3.11", "O -0.87 2.84 1.70", "Hf -2.36 1.75 -2.18", "O 1.72 3.16 -0.95", "Hf 2.88 1.69 -2.26", "Hf -2.43 1.77 2.95", "O -0.76 -2.31 -3.47", "O 1.76 3.51 1.74", "O -3.75 -1.94 -0.88", "Hf 2.81 1.77 2.88", "O -3.55 -1.98 1.66", "O 1.88 -1.91 -3.52", "O 3.73 0.00 2.50", "O -0.82 2.75 -3.46"], "highest_saddle": ["Br 0.00 0.00 0.00", "Hf -1.36 1.64 1.19", "Hf -0.72 -1.48 -1.86", "Hf 1.81 -1.46 1.03", "O 2.60 0.30 0.25", "O 1.09 -0.35 -2.44", "O 0.70 2.58 -0.38", "O 0.63 -2.63 -0.37", "O -1.83 -0.15 2.05", "Hf 1.95 1.34 -1.56", "O -1.59 0.29 -2.42", "O -2.88 0.52 0.08", "O -1.97 -2.26 -0.36", "O 1.10 -0.30 2.82", "O 0.30 2.40 2.20", "O 0.42 -2.64 2.19", "O -2.12 2.88 -0.26", "O 0.37 2.33 -2.84", "Hf -0.70 -1.06 3.58", "Hf -3.50 -1.16 1.09", "Hf -0.99 -3.62 0.98", "Hf -3.32 1.40 -1.64", "O 3.26 -2.35 -0.26", "O -2.33 -2.50 2.16", "O 0.42 -2.79 -2.94", "Hf -0.63 3.74 -1.56", "Hf 1.63 3.76 0.99", "O 3.24 2.70 -0.28", "O -1.24 0.92 3.95", "Hf 1.95 1.40 3.51", "O 3.71 0.38 -2.27", "O -2.28 -2.36 -2.91", "O -2.40 2.81 2.38", "Hf -1.00 1.36 -4.12", "Hf 1.98 -3.68 -1.57", "O 3.08 -2.33 2.30"]}, "notes_on_the_results": {"doubts": ["In r²SCAN a form with the displaced host atom further from the guest, or the host further rearranged, lies up to 0.3 eV below the lowest compact form. It isn't the zero here, so the barrier may be too low by that much, or the defect may break up before it travels."]}, "warnings_in_any_run_including_those_set_aside": {"cutoff_below_recommended": "The cutoff of 420 eV is below the recommended 500 eV.", "changed_orbitals": "An atom's p, d or f electrons moved to other orbitals or atoms between two SCF runs.", "neb_end_point": "The first end point is at least 0.193 eV higher than another geometry on the same side of the energy maximum, so the barrier from this end point is underestimated.", "barrier_in_doubt": "The path is highest at an end point, so it has no barrier, to the accuracy of force_tolerance.", "lost_moment": "An atom or the cell lost its initial magnetic moment."}, "run_times": ["a first look at one charge, with several r²SCAN relaxations side by side, in our DFT code (97 atoms): 546 s on 16 vCPUs (AMD EPYC).", "a stretch of the search, which is many r²SCAN relaxations and elastic bands, in our DFT code, 8 runs (97 to 289 atoms): 4,768 to 7,075 s each on 16 vCPUs (AMD EPYC).", "r²SCAN single point, in our DFT code, 2 runs (97 atoms): 32 to 33 s each on 16 vCPUs (AMD EPYC).", "r²SCAN single point, at the higher cutoff and on the finer mesh, in our DFT code, 6 runs (289 atoms): 186 to 225 s each on 16 vCPUs (AMD EPYC).", "relaxations in r²SCAN and then in HSE06, in our DFT code, 2 runs (97 atoms): 141 to 154 s each on 16 vCPUs (AMD EPYC).", "elastic bands in r²SCAN and then in HSE06, with their ends' relaxations, in our DFT code, 4 runs (97 atoms): 572 to 862 s each on 16 vCPUs (AMD EPYC).", "HSE06 single point, in our DFT code (97 atoms): 111 s on 16 vCPUs (AMD EPYC).", "r²SCAN single points that test a closed shell against spin-polarised states, in our DFT code, 3 runs (97 to 289 atoms): 81 to 409 s each on 16 vCPUs (AMD EPYC)."]}